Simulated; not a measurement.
{"material": "amorphous SiO₂/largely crystalline HfO₂ with an oxide layer of 75% W and 25% Rb", "family": "dipole layers between amorphous silica and largely crystalline hafnia", "design": {"dopant": "W", "codopant": "Rb", "share": 25}, "added_cations_1e14_per_cm2": {"Rb": 1.81, "W": 5.44}, "method": "Learned potentials made this structure. NEP89 quenched the two films, and PET-MAD relaxed them, and then, with every mass set to 25 u, melted the middle of the stack at 5000 K, held it at 3200 K for 4.5 ps, cooled it to 1400 K in 9 ps and then to 100 K, and relaxed it. r²SCAN at 500 eV (PAW, Γ point, dipole correction) then relaxed it for up to 12 steps, towards 0.12 eV/Å. Atoms tagged 0 stayed where the potentials put them, and those tagged 2 moved as one body. The undoped stacks' and crystalline oxides' values were calculated beforehand in the DFT code, with the same PAW files. A threshold shift is the vacuum step of a blank, which is the same stack with a layer of HfO₂, less this stack's.", "check_against_measurements": "This method missed its check: for six elements, differences between mean shifts were 0.32 V off, where 0.25 was allowed and predicting no change gives 0.44. That supports a large change's direction, and not its size. The other quantities are unchecked. No measured shift was compared for Rb. No measured shift was compared for W.", "limits": "There is no silicon channel, gate metal or fixed charge, and the layer was put at the interface by hand. The potentials have no explicit long-range electrostatics. PET-MAD's energies favour large dipoles more than r²SCAN's do, so it probably exaggerates differences between layers. The slab's free faces can set its gap. The melt's height is fixed by an assumed volume for each oxide, which the added thickness mostly repeats.", "note": "This is one small glass. Its step scatters from glass to glass by 0.6 to 1.2 V, depending on the layer, so only the mean of many is a prediction. A state's shares are as the DFT code divides it among the atoms, and another division would give other shares.", "zero_of_the_shifts": "The blank only adds HfO₂ to HfO₂, which should shift nothing, yet its vacuum step lies 0.26 ± 0.05 V from that of the stack with no layer, for an unknown cause. So the zero of these shifts is unsure by about that much, and those from the blank were mostly more negative than the measured ones.", "threshold_shift_of_all_cells_V": {"mean": -0.943, "standard_error": 0.091, "cells": 125, "mean_from_the_stack_with_no_layer": -0.665}, "r2SCAN": {"vacuum_step_hafnia_less_silica_eV": -0.261, "slab_gap_eV": 3.104, "highest_filled_state_shares": {"Si": 0.0, "O": 0.96, "Hf": 0.03, "W": 0.01, "Rb": 0.0}, "lowest_empty_state_shares": {"Si": 0.03, "O": 0.38, "Hf": 0.0, "W": 0.59, "Rb": 0.0}, "threshold_shift_V": -0.979, "largest_force_left_eV_per_angstrom": 0.312, "dopants": {"Rb": {"effective_coordination_number": 7.63, "oxygen_bond_angstrom": 3.019, "share_of_its_oxygens_on_Si": 0.27, "share_of_its_oxygens_on_Hf": 0.4}, "W": {"effective_coordination_number": 4.22, "oxygen_bond_angstrom": 1.817, "share_of_its_oxygens_on_Si": 0.32, "share_of_its_oxygens_on_Hf": 0.28}}, "Si_O_Si_bridges": 44, "oxygens_on_one_Si": 8, "O_O_bonds": 0}, "structure_from_the_learned_potentials": {"cell_angstrom": [10.5, 10.5, 30.0], "elements": "Si Si O O O O Si Si O Si Si Si O O Si O O O O O Si Si Si O Si Si O O Si Si O Si O O O O O Si Si O O O O O O O O O O O Si O Si O O O Si O O O Si O O O O O O O O Si Si O O O O O Hf Hf Hf O O O Hf O O O O O Hf O Hf O Hf O O O O Hf O O Hf O Hf Hf Hf O O Hf Hf O Hf O O O O O Hf O O O O O Hf Hf Hf O Hf O Hf O O O O O O Hf O O O O O Hf O Hf O W O Rb O O Rb O O W O O W W O O O O O O W O O O O W O", "tags": "111011101000100000101010100111110001000011100110010010100101111001100101112111111212122221212121122212221112112222121112212121122211112222221121111111111111111111111111111", "positions_angstrom": [[1.839, 0.039, 12.319], [8.188, 0.974, 9.012], [2.19, 5.744, 9.379], [2.651, 1.291, 7.018], [2.36, 9.603, 13.502], [8.712, 8.653, 11.777], [5.364, 7.134, 10.033], [8.625, 1.405, 5.909], [9.961, 6.322, 11.718], [2.862, 2.906, 6.949], [1.826, 6.92, 8.302], [10.411, 3.842, 5.859], [5.494, 4.593, 13.232], [6.499, 3.457, 7.182], [7.624, 4.631, 7.226], [4.256, 3.054, 6.028], [7.015, 5.874, 6.402], [8.949, 10.359, 5.486], [7.601, 6.435, 13.001], [7.37, 8.236, 5.361], [9.252, 10.18, 11.615], [3.783, 0.12, 7.056], [3.56, 4.847, 9.39], [3.461, 9.398, 6.025], [8.963, 7.283, 12.613], [7.291, 8.768, 8.567], [8.755, 1.414, 7.552], [8.364, 0.796, 15.259], [8.603, 1.582, 13.856], [7.879, 3.875, 10.021], [8.343, 0.618, 12.578], [5.318, 4.829, 11.631], [2.096, 7.242, 5.156], [6.136, 8.044, 7.677], [7.091, 1.838, 5.423], [4.876, 5.836, 9.09], [9.135, 4.276, 6.772], [0.604, 6.722, 5.643], [6.324, 7.329, 6.213], [3.176, 3.6, 8.407], [1.976, 1.64, 12.681], [0.272, 10.229, 12.072], [7.604, 2.336, 9.633], [7.843, 4.937, 8.79], [9.776, 2.42, 5.277], [6.862, 7.843, 9.882], [1.702, 8.33, 9.135], [1.421, 3.504, 6.442], [3.222, 7.095, 7.478], [9.303, 3.963, 10.764], [3.409, 7.758, 6.0], [8.639, 8.682, 7.608], [10.027, 4.724, 11.998], [4.869, 7.239, 5.492], [4.157, 8.18, 10.207], [10.0, 7.893, 5.378], [8.78, 8.806, 5.959], [2.582, 10.183, 10.901], [7.026, 10.352, 8.815], [9.186, 4.555, 13.386], [1.067, 2.767, 13.419], [0.917, 3.974, 12.292], [3.994, 4.253, 10.871], [5.224, 0.85, 6.832], [3.758, 9.966, 8.517], [10.123, 2.121, 13.784], [5.346, 6.441, 11.51], [0.204, 5.249, 5.022], [0.657, 6.54, 7.26], [2.999, 9.19, 9.706], [5.748, 2.313, 6.31], [9.186, 0.251, 10.078], [3.511, 4.207, 19.281], [6.216, 2.559, 21.333], [7.91, 2.504, 24.972], [8.92, 5.966, 21.204], [7.495, 5.938, 19.662], [4.831, 4.246, 20.861], [4.667, 7.771, 20.792], [3.69, 9.558, 20.971], [3.586, 0.874, 19.235], [2.66, 6.009, 24.966], [9.924, 7.766, 20.945], [10.351, 2.507, 24.915], [8.95, 2.4, 20.914], [7.912, 6.003, 24.967], [2.653, 9.508, 24.97], [10.305, 7.76, 22.958], [9.056, 7.756, 24.545], [2.375, 2.649, 17.488], [6.469, 9.504, 23.445], [0.948, 2.486, 21.338], [9.057, 0.753, 24.547], [0.927, 6.208, 21.009], [7.582, 4.251, 23.155], [6.199, 4.219, 19.381], [0.915, 9.31, 20.981], [3.803, 0.755, 24.545], [5.055, 0.754, 22.96], [7.585, 0.752, 23.159], [2.264, 2.512, 19.648], [5.056, 7.753, 22.958], [3.803, 7.757, 24.542], [3.806, 4.256, 24.547], [10.126, 0.708, 20.806], [6.161, 9.445, 21.327], [0.969, 4.175, 19.409], [1.22, 6.009, 23.439], [7.414, 9.505, 19.697], [6.178, 6.053, 21.265], [6.47, 6.003, 23.444], [7.584, 7.755, 23.157], [5.055, 4.254, 22.962], [10.307, 0.755, 22.959], [8.625, 7.765, 19.398], [10.352, 6.008, 24.912], [2.303, 5.81, 19.454], [6.341, 0.813, 19.522], [3.676, 2.516, 21.151], [2.333, 7.76, 23.151], [2.335, 0.758, 23.154], [1.037, 0.838, 19.39], [6.469, 2.501, 23.445], [7.438, 2.615, 19.563], [1.217, 9.509, 23.44], [8.686, 4.31, 19.312], [4.854, 0.8, 20.868], [10.348, 9.509, 24.914], [1.22, 2.508, 23.442], [2.658, 2.508, 24.971], [10.093, 6.713, 16.879], [7.935, 7.963, 15.724], [5.179, 7.63, 16.269], [6.723, 4.228, 11.092], [5.094, 9.504, 24.912], [9.057, 4.253, 24.542], [5.1, 2.504, 24.919], [5.102, 6.008, 24.918], [7.905, 9.504, 24.978], [2.334, 4.257, 23.155], [3.662, 5.979, 21.024], [10.06, 4.228, 20.812], [10.306, 4.254, 22.957], [2.36, 9.737, 19.362], [7.477, 2.765, 13.791], [2.466, 3.98, 16.338], [9.744, 9.576, 16.815], [5.121, 1.552, 16.771], [2.129, 5.492, 17.242], [2.31, 9.713, 17.361], [3.761, 7.051, 13.983], [9.751, 7.6, 13.982], [4.116, 4.088, 15.881], [6.692, 7.833, 17.049], [7.256, 4.991, 15.428], [7.64, 2.117, 17.543], [7.347, 4.667, 13.789], [9.96, 8.036, 15.815], [1.234, 8.375, 15.452], [10.262, 1.848, 17.009], [4.184, 9.963, 15.374], [8.912, 0.451, 19.04], [1.908, 1.084, 15.332], [7.086, 9.595, 17.604], [8.901, 0.86, 17.1], [1.59, 3.664, 14.71], [8.877, 9.579, 21.194], [5.992, 7.883, 19.223], [7.181, 6.223, 17.675], [2.457, 9.958, 15.515], [2.984, 7.732, 19.312]]}, "structure_after_r2SCAN": {"cell_angstrom": [10.5, 10.5, 30.0], "elements": "Si Si O O O O Si Si O Si Si Si O O Si O O O O O Si Si Si O Si Si O O Si Si O Si O O O O O Si Si O O O O O O O O O O O Si O Si O O O Si O O O Si O O O O O O O O Si Si O O O O O Hf Hf Hf O O O Hf O O O O O Hf O Hf O Hf O O O O Hf O O Hf O Hf Hf Hf O O Hf Hf O Hf O O O O O Hf O O O O O Hf Hf Hf O Hf O Hf O O O O O O Hf O O O O O Hf O Hf O W O Rb O O Rb O O W O O W W O O O O O O W O O O O W O", "tags": "111011101000100000101010100111110001000011100110010010100101111001100101112111111212122221212121122212221112112222121112212121122211112222221121111111111111111111111111111", "positions_angstrom": [[1.92, 0.134, 12.254], [8.19, 0.976, 9.015], [2.208, 5.741, 9.374], [2.651, 1.291, 7.018], [2.528, 9.806, 13.462], [8.799, 8.691, 11.708], [5.377, 7.132, 10.042], [8.625, 1.405, 5.909], [9.984, 6.328, 11.505], [2.862, 2.906, 6.949], [1.826, 6.92, 8.302], [10.411, 3.842, 5.859], [5.614, 4.606, 13.226], [6.499, 3.457, 7.182], [7.624, 4.631, 7.226], [4.256, 3.054, 6.028], [7.015, 5.874, 6.402], [8.949, 10.359, 5.486], [7.755, 6.49, 12.98], [7.37, 8.236, 5.361], [9.334, 10.223, 11.599], [3.783, 0.12, 7.056], [3.584, 4.846, 9.397], [3.461, 9.398, 6.025], [9.106, 7.307, 12.506], [7.291, 8.768, 8.567], [8.755, 1.414, 7.552], [8.669, 0.77, 15.234], [8.782, 1.614, 13.855], [7.921, 3.862, 10.007], [8.45, 0.665, 12.574], [5.385, 4.833, 11.632], [2.096, 7.242, 5.156], [6.136, 8.044, 7.677], [7.091, 1.838, 5.423], [4.89, 5.841, 9.08], [9.135, 4.276, 6.772], [0.604, 6.722, 5.643], [6.324, 7.329, 6.213], [3.176, 3.6, 8.407], [2.076, 1.734, 12.535], [0.356, 10.269, 12.057], [7.58, 2.338, 9.613], [7.843, 4.937, 8.79], [9.776, 2.42, 5.277], [6.874, 7.843, 9.875], [1.702, 8.329, 9.128], [1.421, 3.504, 6.442], [3.222, 7.095, 7.478], [9.382, 3.907, 10.674], [3.409, 7.758, 6.0], [8.639, 8.682, 7.608], [10.103, 4.748, 11.863], [4.869, 7.239, 5.492], [4.161, 8.166, 10.192], [10.0, 7.893, 5.378], [8.78, 8.806, 5.959], [2.614, 10.217, 10.841], [7.026, 10.352, 8.815], [9.305, 4.582, 13.266], [1.2, 2.872, 13.286], [1.029, 4.071, 12.164], [4.064, 4.246, 10.864], [5.224, 0.85, 6.832], [3.758, 9.966, 8.517], [10.289, 2.18, 13.691], [5.386, 6.439, 11.51], [0.204, 5.249, 5.022], [0.657, 6.54, 7.26], [3.01, 9.177, 9.696], [5.748, 2.313, 6.31], [9.225, 0.291, 10.06], [4.152, 4.143, 19.235], [6.859, 2.531, 21.281], [8.547, 2.461, 24.926], [9.554, 5.934, 21.172], [8.139, 5.914, 19.637], [5.463, 4.202, 20.817], [5.299, 7.71, 20.756], [4.322, 9.491, 20.898], [4.237, 0.802, 19.182], [3.297, 5.966, 24.92], [10.58, 7.72, 20.902], [10.989, 2.464, 24.869], [9.593, 2.337, 20.825], [8.549, 5.96, 24.921], [3.29, 9.465, 24.923], [10.942, 7.716, 22.912], [9.693, 7.713, 24.499], [2.879, 2.488, 17.543], [7.106, 9.461, 23.398], [1.574, 2.444, 21.294], [9.694, 0.71, 24.501], [1.568, 6.158, 20.93], [8.22, 4.208, 23.109], [6.832, 4.21, 19.337], [1.565, 9.26, 20.922], [4.441, 0.712, 24.499], [5.693, 0.711, 22.914], [8.222, 0.708, 23.113], [2.904, 2.454, 19.627], [5.693, 7.71, 22.912], [4.441, 7.714, 24.496], [4.443, 4.213, 24.5], [10.763, 0.656, 20.756], [6.795, 9.383, 21.28], [1.608, 4.127, 19.369], [1.857, 5.966, 23.393], [8.059, 9.449, 19.664], [6.801, 6.014, 21.235], [7.107, 5.96, 23.398], [8.221, 7.712, 23.111], [5.693, 4.211, 22.916], [10.944, 0.712, 22.913], [9.296, 7.73, 19.351], [10.99, 5.965, 24.866], [2.947, 5.737, 19.366], [7.013, 0.762, 19.508], [4.328, 2.454, 21.117], [2.971, 7.716, 23.104], [2.972, 0.715, 23.107], [1.675, 0.779, 19.356], [7.106, 2.458, 23.399], [8.057, 2.606, 19.518], [1.854, 9.465, 23.394], [9.326, 4.282, 19.277], [5.497, 0.74, 20.819], [10.985, 9.465, 24.868], [1.858, 2.464, 23.396], [3.296, 2.465, 24.924], [10.585, 6.586, 16.521], [8.367, 7.924, 15.588], [5.678, 7.51, 16.433], [6.812, 4.252, 11.109], [5.732, 9.461, 24.866], [9.694, 4.209, 24.496], [5.738, 2.461, 24.872], [5.739, 5.965, 24.872], [8.542, 9.461, 24.931], [2.972, 4.214, 23.109], [4.277, 5.934, 20.951], [10.701, 4.186, 20.764], [10.944, 4.21, 22.91], [2.995, 9.687, 19.279], [7.649, 2.798, 13.851], [2.883, 3.62, 16.186], [10.173, 9.488, 16.652], [5.743, 1.317, 16.572], [2.698, 5.182, 17.038], [2.834, 9.733, 17.235], [3.95, 6.707, 14.486], [10.104, 7.619, 13.745], [4.505, 3.693, 15.629], [7.265, 7.761, 17.036], [7.397, 5.069, 15.369], [8.24, 2.081, 17.522], [7.475, 4.701, 13.738], [10.4, 7.988, 15.582], [1.664, 8.435, 15.33], [10.816, 1.684, 16.756], [4.621, 9.61, 15.153], [9.577, 0.349, 18.932], [2.914, 1.275, 15.327], [7.655, 9.529, 17.577], [9.424, 0.762, 17.032], [1.817, 3.626, 14.589], [9.516, 9.542, 21.151], [6.662, 7.794, 19.205], [7.906, 6.195, 17.628], [2.964, 10.016, 15.397], [3.598, 7.673, 19.194]]}, "run_times": ["melt and quench of 2 cells with the learned potential PET-MAD, 64 runs (171 atoms): 2,789 to 5,677 s each on 4 vCPUs (AMD EPYC, Intel Xeon).", "r²SCAN relaxation, 128 runs (171 atoms): 146 to 1,477 s each on 16 vCPUs (AMD EPYC, Intel Xeon).", "HSE06 single point, 4 runs (171 atoms): 483 to 1,180 s each on 16 vCPUs (AMD EPYC, Intel Xeon)."]}